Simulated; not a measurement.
{"formula": "Sr2MnN3", "space_group": "Cmce", "property": "relaxed structure and formation energy", "method": {"name": "r²SCAN", "program": "dft", "known_error": "On compounds other than oxides and halides in our tests, it missed measured formation enthalpies by 0.06 eV per atom and volumes by 1.6% on average. Its competing phases and elements may have used any of our builds. Put on one zero, their energies agreed within 0.13 meV per atom in nine of ten, but about one magnetic run in fifty ended in another state."}, "notes": ["A learned potential took the relaxation's first steps, and DFT finished it. No distortion of lower symmetry was looked for, except any that an order of spins or orbitals brings, so the crystal may be unstable against one.", "The hull is built from a list of measured and predicted phases of these elements, in the same method. Most of those were relaxed by a learned potential and then loosely by DFT, which in a few left the potential's cell as it was.", "In our tests the cohesive energies of 22 transition metals missed by 0.4 eV per atom on average, and a compound carries its elements' errors in proportion.", "A label such as Sr1 counts that element's sites, in the structure's order.", "The formation energy is relative to fcc Sr (ferromagnetic in r²SCAN, unlike the real metal; the moments lower that metal by about 8 meV per Sr atom), antiferromagnetic δ-Mn (lower in r²SCAN than its usual form) and N₂ molecules.", "r²SCAN can choose the wrong magnetic order, or give one to a crystal that really has none."], "caution": "Some of these results are doubtful; see the notes after them.", "structure": {"cell": {"a": 5.578, "b": 10.903, "c": 12.208}, "sites": [["Sr", "8f", 0, 0.0569, 0.1448], ["Sr", "8f", 0, 0.1402, 0.5777], ["Mn", "8f", 0, 0.2457, 0.3355], ["N", "8e", 0.25, 0.281, 0.25], ["N", "8f", 0, 0.089, 0.366], ["N", "8f", 0, 0.1606, 0.9507]], "relaxed_in": "r²SCAN", "before_relaxation": {"source": "a guess, made by putting other elements into another crystal's structure, and relaxing or resizing it with learned potentials", "space_group": "C2/c", "cell": {"a": 5.604, "b": 10.96, "c": 12.208, "beta": 90.4}, "sites": [["Sr", "8f", 0.2491, 0.1928, 0.355], ["Sr", "8f", 0.2499, 0.3909, 0.0772], ["Mn", "8f", 0.2499, 0.0035, 0.1655], ["N", "4e", 0, 0.4693, 0.25], ["N", "4e", 0, 0.9732, 0.25], ["N", "8f", 0.2474, 0.3394, 0.8658], ["N", "8f", 0.2484, 0.0893, 0.5499]]}}, "values": {"formation_energy_eV_per_atom": -0.915, "energy_above_hull_meV_per_atom": 8, "cohesive_energy_eV_per_atom": 4.45, "band_gap_eV": 0.51, "gap_is_direct": true, "least_direct_gap_eV": 0.51, "density_g_per_cm3": 4.87, "volume_Å3_per_atom": 15.47, "magnetic_order": "antiferromagnetic", "kind_of_order_is_decided_in_this_method": true, "net_moment_μB_per_formula_unit": 0.0, "dimensions_of_bonding": 3, "is_polar": false, "nearest_neighbours_Å": {"Mn–N": 1.74, "Sr–N": 2.59}, "neighbours": {"Sr1": "7 N at 2.63 to 3.09 Å and 1 Mn at 3.11 Å [2 more N at 3.56 Å]", "Sr2": "7 N at 2.59 to 2.82 Å", "Mn": "4 N (1 at 1.74, 1 at 1.75 and 2 at 1.78 Å) [MnN₄ tetrahedron, angles 103 to 114°]", "N1": "2 Mn at 1.78 Å (155° apart) and 4 Sr (2 at 2.67 and 2 at 3.09 Å)", "N2": "1 Mn at 1.75 Å and 5 Sr at 2.59 to 2.81 Å", "N3": "1 Mn at 1.74 Å and 5 Sr at 2.63 to 2.82 Å"}, "shortest_distances_of_other_pairs_Å": {"Sr–Sr": 3.4, "Mn–Mn": 3.48}, "lowest_mixture_of_other_formulas": [{"formula": "Sr8Mn3N9", "space_group": "P2_1/c", "share_of_atoms": 0.476, "formation_energy_eV_per_atom": -0.891, "structure_is_from": "the Materials Project"}, {"formula": "SrMnN2", "space_group": "P2_1/c", "share_of_atoms": 0.381, "formation_energy_eV_per_atom": -0.807, "structure_is_from": "the Materials Project"}, {"formula": "SrN2", "space_group": "I4/mmm", "share_of_atoms": 0.143, "formation_energy_eV_per_atom": -0.654, "structure_is_from": "the Materials Project"}], "energy_above_that_mixture_meV_per_atom": -90}, "notes_on_the_results": {"notes": ["The crystal's relaxation began in space group C2/c with 24 atoms in the primitive cell, and ended within 0.03 Å of the higher symmetry of space group Cmce.", "Through its 7 N, Sr1 shares faces with 3 Sr and 1 Mn, edges with 5 Sr and 2 Mn, and corners with 7 Sr and 2 Mn. Through its 7 N, Sr2 shares a face with 1 Sr, edges with 7 Sr and 4 Mn, and corners with 9 Sr and 1 Mn. Through its 4 N, Mn shares a face with 1 Sr, edges with 6 Sr, and corners with 3 Sr and 2 Mn (Mn–N–Mn 155°).", "The crystal lies 8 meV per atom above another structure of this formula, one built by analogy with a form of Sr₂CrN₃, in space group P-1. That structure has a formation energy of −0.923 eV per atom and 15.4 Å³ per atom, and is listed with 12 atoms in its primitive cell. On its own mesh of k-points, that structure's gap is 0.6 eV in r²SCAN (a full calculation may find another magnetic order, and a gap that differs by about 1 eV).", "The band gap is direct, at the zone-boundary point k = (0, 1, 0). Here k is in the reciprocal axes of the conventional cell.", "Without a U, the gap in r²SCAN of a compound with moments on an open d shell can be several times too narrow."]}, "run_times": {"relaxation_and_ground_state": ["The learned potential PET-OMat, first guess at the structure, which DFT may not use (24 atoms): 10 s on 4 vCPUs (AMD EPYC).", "r²SCAN single point, 22 runs: from 6 s (24 atoms, 75 k-points, light settings) to 41 s (48 atoms, 36 k-points, spin-polarised, light settings) on 16 vCPUs (AMD EPYC), summing to 8.1 min.", "r²SCAN relaxation, 5 runs (24 atoms): from 22 s (75 k-points, 8 steps) to 61 s (75 k-points, spin-polarised, 8 steps) on 16 vCPUs (AMD EPYC), summing to 3.0 min.", "r²SCAN single point with band energies, 2 runs (24 atoms, 147 k-points, spin-polarised): 26 s (bands at 4 k-points) and 56 s (bands at 79 k-points) on 16 vCPUs (AMD EPYC).", "Together these used 3.3 vCPU-hours."]}}